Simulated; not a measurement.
{"material": "amorphous SiO₂/largely crystalline HfO₂ with an oxide layer of Sc", "family": "dipole layers between amorphous silica and largely crystalline hafnia", "design": {"dopant": "Sc", "codopant": null, "share": 50}, "added_cations_1e14_per_cm2": {"Sc": 7.26}, "method": "Learned potentials made this structure. NEP89 quenched the two films, and PET-MAD relaxed them, and then, with every mass set to 25 u, melted the middle of the stack at 5000 K, held it at 3200 K for 4.5 ps, cooled it to 1400 K in 9 ps and then to 100 K, and relaxed it. r²SCAN at 500 eV (PAW, Γ point, dipole correction) then relaxed it for up to 12 steps, towards 0.12 eV/Å. Atoms tagged 0 stayed where the potentials put them, and those tagged 2 moved as one body. The undoped stacks' and crystalline oxides' values were calculated beforehand in the DFT code, with the same PAW files. A threshold shift is the vacuum step of a blank, which is the same stack with a layer of HfO₂, less this stack's.", "check_against_measurements": "This method missed its check: for six elements, differences between mean shifts were 0.32 V off, where 0.25 was allowed and predicting no change gives 0.44. That supports a large change's direction, and not its size. The other quantities are unchecked. Measured with Sc alone, in other stacks: −0.05 V for a whole film of its oxide, with fixed charge taken out (Adachi et al., ECS Transactions 11(4), 157, 2007).", "limits": "There is no silicon channel, gate metal or fixed charge, and the layer was put at the interface by hand. The potentials have no explicit long-range electrostatics. PET-MAD's energies favour large dipoles more than r²SCAN's do, so it probably exaggerates differences between layers. The slab's free faces can set its gap. The melt's height is fixed by an assumed volume for each oxide, which the added thickness mostly repeats.", "note": "This is one small glass. Its step scatters from glass to glass by 0.6 to 1.2 V, depending on the layer, so only the mean of many is a prediction. A state's shares are as the DFT code divides it among the atoms, and another division would give other shares.", "zero_of_the_shifts": "The blank only adds HfO₂ to HfO₂, which should shift nothing, yet its vacuum step lies 0.26 ± 0.05 V from that of the stack with no layer, for an unknown cause. So the zero of these shifts is unsure by about that much, and those from the blank were mostly more negative than the measured ones. This layer's mean shift is negative from the blank and positive from the stack with no layer, so the calculation doesn't show which way it moves a threshold.", "threshold_shift_of_all_cells_V": {"mean": -0.062, "standard_error": 0.065, "cells": 127, "mean_from_the_stack_with_no_layer": 0.209}, "r2SCAN": {"vacuum_step_hafnia_less_silica_eV": -0.934, "slab_gap_eV": 3.99, "highest_filled_state_shares": {"Si": 0.0, "O": 0.96, "Hf": 0.04, "Sc": 0.0}, "lowest_empty_state_shares": {"Si": 0.0, "O": 0.32, "Hf": 0.36, "Sc": 0.31}, "threshold_shift_V": -1.208, "largest_force_left_eV_per_angstrom": 0.843, "dopants": {"Sc": {"effective_coordination_number": 4.53, "oxygen_bond_angstrom": 2.065, "share_of_its_oxygens_on_Si": 0.47, "share_of_its_oxygens_on_Hf": 0.66}}, "Si_O_Si_bridges": 40, "oxygens_on_one_Si": 16, "O_O_bonds": 0}, "structure_from_the_learned_potentials": {"cell_angstrom": [10.5, 10.5, 29.0], "elements": "Si Si O O O Si O Si Si O O Si O O Si O O O O O O Si O O Si Si Si Si O O O Si O O O O Si O Si O O O O O Si O O O Si O O Si O Si O O Si O O O Si O Si O O O O O Si O Si O Hf O Hf O O O O O O O O O Hf Hf Hf Hf O O O O O O O Hf Hf Hf O O O O O Hf Hf O O O O Hf O Hf O O O Hf O Hf Hf O Hf O O Hf O O O O Hf Hf Hf O Hf O O O O O Hf O Hf O O O O O O Sc Sc O Sc Sc Sc O O O Sc O Sc Sc O O O O", "tags": "11010011101110000100101101000010011000100000001101111100010111110011101111111111112121212122211211222122222122221212212212121221212111212111122211111111111111111111", "positions_angstrom": [[8.558, 5.484, 14.389], [5.755, 7.543, 9.61], [6.332, 1.3, 5.292], [3.199, 4.76, 12.51], [5.314, 8.679, 8.5], [4.929, 1.329, 6.146], [5.132, 2.978, 12.819], [7.898, 3.671, 10.651], [10.138, 10.324, 11.956], [9.841, 3.925, 7.019], [7.263, 1.742, 13.736], [4.669, 8.233, 13.558], [8.617, 9.918, 11.512], [1.359, 10.039, 5.539], [8.41, 9.022, 7.486], [3.289, 8.158, 5.719], [5.456, 6.79, 6.515], [7.04, 2.342, 11.06], [3.045, 9.826, 7.732], [9.927, 9.384, 7.057], [4.534, 6.582, 10.127], [8.284, 3.799, 7.481], [0.228, 0.921, 10.838], [9.214, 6.582, 13.371], [10.483, 0.13, 6.184], [10.145, 7.224, 12.172], [7.74, 1.018, 6.066], [6.879, 6.454, 7.21], [4.402, 2.863, 6.226], [0.426, 1.409, 7.054], [5.262, 6.82, 13.162], [3.821, 6.833, 6.498], [3.861, 0.31, 5.456], [5.615, 0.465, 12.087], [1.181, 0.982, 16.121], [8.003, 7.577, 6.881], [0.567, 2.962, 7.445], [3.082, 6.84, 7.976], [0.254, 2.556, 10.617], [7.867, 2.301, 7.053], [8.279, 9.181, 9.078], [9.19, 0.723, 5.313], [6.716, 6.516, 8.829], [3.444, 5.372, 5.872], [4.472, 10.071, 8.505], [1.948, 3.514, 6.871], [9.101, 5.479, 19.955], [4.127, 10.407, 10.026], [2.856, 9.693, 6.101], [1.395, 3.364, 11.568], [7.22, 4.626, 14.058], [3.467, 5.809, 9.15], [7.135, 4.912, 11.32], [2.593, 1.683, 15.916], [8.104, 3.951, 9.073], [0.556, 2.949, 9.064], [3.469, 4.04, 6.821], [0.254, 8.774, 12.317], [7.447, 10.14, 6.848], [3.956, 8.99, 12.292], [6.318, 1.856, 12.435], [3.039, 1.041, 12.114], [1.9, 4.984, 11.576], [0.929, 6.566, 15.48], [3.98, 4.497, 8.326], [5.157, 0.792, 7.68], [2.222, 5.383, 10.05], [6.598, 8.23, 10.813], [4.142, 10.47, 11.644], [7.414, 4.981, 6.785], [8.158, 8.664, 10.595], [9.147, 7.397, 10.893], [7.672, 3.998, 19.578], [2.472, 5.212, 17.019], [7.783, 9.783, 17.036], [4.094, 6.889, 18.614], [2.358, 3.287, 20.016], [10.255, 5.617, 17.616], [8.248, 7.847, 17.792], [0.882, 0.735, 18.959], [8.173, 6.389, 15.703], [9.493, 2.963, 19.912], [2.381, 9.647, 23.699], [6.849, 5.632, 18.656], [2.378, 2.962, 22.174], [5.578, 2.139, 18.098], [5.878, 8.211, 22.179], [9.941, 7.373, 16.554], [4.129, 6.808, 21.693], [6.024, 2.982, 20.053], [9.38, 9.643, 23.704], [7.628, 9.33, 21.887], [2.378, 1.586, 23.646], [9.164, 9.133, 15.699], [4.56, 0.52, 19.052], [4.131, 0.297, 23.271], [0.795, 4.607, 16.13], [9.668, 1.747, 18.176], [2.379, 6.837, 23.649], [0.629, 9.33, 21.884], [0.632, 6.809, 21.692], [6.196, 0.58, 16.794], [0.629, 4.08, 21.881], [5.879, 2.963, 22.174], [7.63, 0.296, 23.272], [2.376, 4.395, 23.7], [7.627, 6.81, 21.693], [4.527, 3.994, 18.381], [4.128, 1.559, 21.69], [7.629, 5.546, 23.272], [0.631, 1.558, 21.688], [9.379, 2.962, 22.173], [8.932, 10.396, 18.534], [5.88, 4.391, 23.703], [8.868, 1.325, 16.241], [4.128, 5.546, 23.275], [7.63, 1.558, 21.689], [7.827, 7.179, 19.636], [0.63, 5.546, 23.272], [9.379, 6.833, 23.647], [0.534, 9.296, 19.392], [4.129, 4.081, 21.886], [9.583, 4.308, 14.942], [9.379, 8.212, 22.178], [2.44, 8.897, 19.991], [4.132, 9.333, 21.882], [9.379, 1.582, 23.642], [0.472, 3.268, 17.711], [2.38, 8.213, 22.177], [4.288, 8.886, 19.103], [0.63, 0.297, 23.27], [4.782, 6.027, 16.051], [3.713, 5.259, 19.726], [0.708, 8.379, 17.698], [5.878, 9.64, 23.708], [3.343, 2.026, 17.333], [9.38, 4.393, 23.701], [1.892, 5.814, 19.702], [4.724, 9.835, 15.835], [6.017, 8.603, 17.059], [0.38, 4.638, 19.378], [5.88, 1.581, 23.641], [7.63, 4.081, 21.884], [5.876, 6.832, 23.649], [5.772, 9.216, 14.285], [5.77, 3.101, 16.229], [6.059, 8.218, 20.003], [6.468, 6.647, 16.846], [7.514, 2.794, 15.295], [0.819, 6.105, 12.034], [10.164, 0.277, 15.129], [4.098, 4.219, 16.431], [3.124, 2.724, 13.013], [3.637, 0.866, 15.002], [3.601, 8.221, 14.847], [2.422, 3.177, 15.14], [3.025, 7.147, 16.529], [7.697, 2.706, 18.047], [2.726, 1.503, 19.271], [5.692, 5.038, 12.62], [9.418, 3.307, 11.147], [9.465, 8.257, 20.116], [3.452, 9.1, 17.277], [10.253, 0.674, 13.297]]}, "structure_after_r2SCAN": {"cell_angstrom": [10.5, 10.5, 29.0], "elements": "Si Si O O O Si O Si Si O O Si O O Si O O O O O O Si O O Si Si Si Si O O O Si O O O O Si O Si O O O O O Si O O O Si O O Si O Si O O Si O O O Si O Si O O O O O Si O Si O Hf O Hf O O O O O O O O O Hf Hf Hf Hf O O O O O O O Hf Hf Hf O O O O O Hf Hf O O O O Hf O Hf O O O Hf O Hf Hf O Hf O O Hf O O O O Hf Hf Hf O Hf O O O O O Hf O Hf O O O O O O Sc Sc O Sc Sc Sc O O O Sc O Sc Sc O O O O", "tags": "11010011101110000100101101000010011000100000001101111100010111110011101111111111112121212122211211222122222122221212212212121221212111212111122211111111111111111111", "positions_angstrom": [[8.195, 6.075, 14.367], [5.76, 7.543, 9.609], [6.332, 1.3, 5.292], [3.186, 4.916, 12.436], [5.314, 8.679, 8.5], [4.929, 1.329, 6.146], [5.212, 3.273, 12.825], [7.894, 3.796, 10.662], [10.148, 10.345, 11.904], [9.841, 3.925, 7.019], [7.414, 2.211, 13.768], [4.378, 8.556, 13.796], [8.612, 9.916, 11.501], [1.359, 10.039, 5.539], [8.41, 9.022, 7.486], [3.289, 8.158, 5.719], [5.456, 6.79, 6.515], [7.057, 2.443, 11.041], [3.045, 9.826, 7.732], [9.927, 9.384, 7.057], [4.55, 6.551, 10.144], [8.284, 3.799, 7.481], [0.2, 0.974, 10.789], [8.929, 6.828, 13.136], [10.483, 0.13, 6.184], [10.103, 7.314, 12.102], [7.74, 1.018, 6.066], [6.879, 6.454, 7.21], [4.402, 2.863, 6.226], [0.426, 1.409, 7.054], [4.78, 7.036, 13.499], [3.821, 6.833, 6.498], [3.861, 0.31, 5.456], [5.668, 0.708, 12.285], [0.631, 1.97, 15.885], [8.003, 7.577, 6.881], [0.567, 2.962, 7.445], [3.082, 6.84, 7.976], [0.225, 2.612, 10.614], [7.867, 2.301, 7.053], [8.279, 9.181, 9.078], [9.19, 0.723, 5.313], [6.716, 6.516, 8.829], [3.444, 5.372, 5.872], [4.472, 10.071, 8.505], [1.948, 3.514, 6.871], [8.664, 6.506, 19.782], [4.273, 10.49, 10.036], [2.856, 9.693, 6.101], [1.37, 3.432, 11.571], [6.824, 5.245, 14.05], [3.45, 5.81, 9.151], [7.084, 5.008, 11.337], [2.09, 2.608, 15.863], [8.104, 3.951, 9.073], [0.556, 2.949, 9.064], [3.469, 4.04, 6.821], [0.291, 8.824, 12.202], [7.447, 10.14, 6.848], [4.019, 9.235, 12.34], [6.395, 2.142, 12.484], [3.192, 1.285, 12.018], [1.832, 5.058, 11.554], [0.177, 7.301, 15.104], [3.98, 4.497, 8.326], [5.157, 0.792, 7.68], [2.167, 5.449, 10.027], [6.607, 8.196, 10.83], [4.268, 10.666, 11.643], [7.414, 4.981, 6.785], [8.166, 8.66, 10.581], [9.226, 7.434, 10.729], [7.199, 5.059, 19.33], [2.021, 6.316, 16.716], [7.415, 10.875, 16.973], [3.613, 7.96, 18.583], [2.074, 4.182, 19.866], [9.891, 6.634, 17.483], [7.855, 8.858, 17.555], [0.443, 1.646, 18.776], [7.819, 7.235, 15.472], [9.013, 3.997, 19.73], [2.007, 10.727, 23.523], [6.437, 6.722, 18.428], [2.005, 4.043, 21.997], [5.011, 3.212, 17.879], [5.504, 9.292, 22.003], [9.537, 8.329, 16.306], [3.755, 7.888, 21.517], [5.475, 4.227, 19.856], [9.006, 10.723, 23.528], [7.254, 10.41, 21.71], [2.004, 2.667, 23.47], [8.798, 10.209, 15.641], [4.302, 1.55, 18.942], [3.757, 1.377, 23.095], [0.364, 5.491, 16.001], [9.299, 2.722, 18.099], [2.005, 7.917, 23.473], [0.255, 10.41, 21.707], [0.258, 7.889, 21.516], [5.803, 1.63, 16.404], [0.255, 5.16, 21.705], [5.505, 4.044, 21.998], [7.256, 1.376, 23.096], [2.003, 5.475, 23.524], [7.253, 7.89, 21.517], [4.002, 5.025, 18.021], [3.754, 2.639, 21.514], [7.255, 6.627, 23.096], [0.257, 2.638, 21.512], [9.005, 4.043, 21.997], [8.38, 11.46, 18.542], [5.506, 5.471, 23.526], [8.418, 2.264, 16.281], [3.755, 6.627, 23.098], [7.256, 2.638, 21.513], [7.468, 8.193, 19.442], [0.256, 6.626, 23.095], [9.006, 7.914, 23.47], [0.25, 10.184, 19.136], [3.755, 5.161, 21.709], [9.086, 4.895, 15.069], [9.005, 9.292, 22.001], [2.112, 10.098, 19.806], [3.758, 10.413, 21.706], [9.005, 2.662, 23.466], [0.088, 4.251, 17.659], [2.006, 9.293, 22.0], [4.062, 9.944, 18.958], [0.256, 1.377, 23.093], [4.389, 7.184, 16.161], [3.376, 6.174, 19.552], [0.488, 9.2, 17.461], [5.504, 10.721, 23.532], [2.818, 2.76, 17.315], [9.006, 5.473, 23.524], [1.546, 6.707, 19.541], [4.334, 10.686, 15.747], [5.568, 9.778, 17.224], [-0.057, 5.656, 19.219], [5.506, 2.661, 23.465], [7.256, 5.161, 21.707], [5.502, 7.912, 23.472], [5.52, 9.442, 14.642], [5.129, 4.015, 15.947], [5.735, 9.248, 19.877], [6.153, 7.841, 16.527], [6.956, 3.482, 15.335], [0.724, 6.123, 12.075], [9.545, 1.382, 14.813], [3.673, 5.384, 16.052], [3.171, 2.893, 13.007], [3.174, 1.772, 14.916], [3.179, 9.024, 14.832], [1.988, 4.121, 15.172], [2.58, 8.212, 16.682], [7.112, 3.77, 17.804], [2.342, 2.319, 19.301], [5.459, 5.414, 12.467], [9.414, 3.405, 11.159], [9.124, 9.271, 19.908], [3.074, 10.21, 17.158], [10.22, 0.736, 13.207]]}, "run_times": ["melt and quench of 2 cells with the learned potential PET-MAD, 64 runs (164 atoms): 3,988 to 5,623 s each on 4 vCPUs (AMD EPYC).", "r²SCAN relaxation, 127 runs (164 atoms): 100 to 1,087 s each on 16 vCPUs (AMD EPYC, Intel Xeon).", "HSE06 single point, 4 runs (164 atoms): 388 to 533 s each on 16 vCPUs (AMD EPYC)."]}